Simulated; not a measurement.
{"formula": "AlGe", "space_group": "Imm2", "property": "plasma frequency and Fermi velocity", "method": {"name": "r²SCAN", "program": "The DFT code and BoltzTraP2 26.3.1", "known_error": "In our tests on 28 metals, its plasma frequencies missed the measured ones by 13% in the median and were mostly too high, most of all in the magnets Fe and FeSn, at 1.7 and 2.6 times the measured."}, "notes": ["BoltzTraP2 interpolated the bands from 698 irreducible k-points. The sums over the Fermi surface are at 300 K, without spin–orbit coupling. The plasma frequency is Drude's, unscreened. All electrons are taken to have one mean free path λ, which isn't calculated. Correlations that make electrons heavier are left out."], "structure": {"cell": {"a": 3.026, "b": 4.273, "c": 6.696}, "sites": [["Al", "2a", 0, 0, 0], ["Ge", "2b", 0, 0.5, 0.1896]], "relaxed_in": "r²SCAN", "starting_structure": "a calculated one from the Alexandria database"}, "values": {"plasma_frequency_eV": 5.64, "rms_fermi_velocity_1e5_m_per_s": 11.6, "resistivity_times_mean_free_path_1e-16_ohm_m2": 20.5, "lowest_plasma_frequency_eV": 1.84, "highest_plasma_frequency_eV": 9.13, "resistivity_times_mean_free_path_along_best_axis_1e-16_ohm_m2": 8.8, "resistivity_times_mean_free_path_along_worst_axis_1e-16_ohm_m2": 143}, "ground_state": {"method": "r²SCAN", "program": "dft", "energy_above_hull_meV_per_atom": 70, "magnetic_order": "none"}, "notes_on_the_results": {"notes": ["The plasma frequency is 9.13 eV along a, 2.96 along b and 1.84 along c, with a root mean square of 5.64. On their own k-mesh, these sums have 0.19 states per eV and atom at the Fermi level.", "The resistivity times λ is 8.80 × 10⁻¹⁶ Ω m² along a, 38.9 along b and 143 along c, with a harmonic mean of 20.5."]}, "run_times": {"this_property": ["r²SCAN single point with band energies, 3 runs (2 atoms, 1,080 k-points): from 9 s (bands at 250 k-points) to 12 s (bands at 698 k-points) on 4 vCPUs (AMD EPYC), summing to 30 s.", "BoltzTraP2, band interpolation and Boltzmann transport, 2 runs (2 atoms, 2 bands): 7 s (250 irreducible k-points) and 10 s (698 irreducible k-points) on 4 vCPUs (AMD EPYC).", "Together these used 3.1 vCPU-minutes."]}}